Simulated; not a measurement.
{"formula": "Ba2MgIn6", "space_group": "P-3m1", "property": "relaxed structure and formation energy", "method": {"name": "r²SCAN", "program": "dft", "known_error": "On alloys and other crystals with few anions or none in our tests, it missed measured formation enthalpies by 0.05 eV per atom and volumes by 1.5% on average. Its competing phases and elements may have used any of our builds. Put on one zero, their energies agreed within 0.13 meV per atom in nine of ten, but about one magnetic run in fifty ended in another state."}, "notes": ["A learned potential took the relaxation's first steps, and DFT finished it. No distortion of lower symmetry was looked for, except any that an order of spins or orbitals brings, so the crystal may be unstable against one.", "The hull is built from a list of measured and predicted phases of these elements, in the same method. Most of those were relaxed by a learned potential and then loosely by DFT, which in a few left the potential's cell as it was.", "The states at the Fermi level are averaged over about 0.1 eV.", "The formation energy is relative to bcc Ba, hcp Mg and tetragonal In.", "Our list of phases has no other structure of this formula, so none was compared."], "structure": {"cell": {"a": 6.747, "c": 6.799}, "sites": [["Ba", "2d", "1/3", "2/3", 0.1409], ["Mg", "1a", 0, 0, 0], ["In", "6i", 0.1754, 0.8246, 0.663]], "relaxed_in": "r²SCAN", "before_relaxation": {"source": "a calculated one from the Alexandria database", "space_group": "P-3m1", "cell": {"a": 6.822, "c": 6.773}, "sites": [["Ba", "2d", "1/3", "2/3", 0.1459], ["Mg", "1a", 0, 0, 0], ["In", "6i", 0.1763, 0.8237, 0.6644]]}}, "values": {"formation_energy_eV_per_atom": -0.471, "energy_above_hull_meV_per_atom": 59, "cohesive_energy_eV_per_atom": 2.71, "band_gap_eV": 0.0, "states_at_fermi_level_per_eV_per_atom": 0.44, "unenhanced_sommerfeld_coefficient_mJ_per_K2_per_mol_of_atoms": 1.05, "density_g_per_cm3": 6.12, "volume_Å3_per_atom": 29.78, "magnetic_order": "none", "dimensions_of_bonding": 3, "is_polar": false, "nearest_neighbours_Å": {"In–In": 3.02, "Mg–In": 3.07, "Ba–In": 3.63}, "neighbours": {"Ba": "12 In (6 at 3.63, 3 at 3.74 and 3 at 4.00 Å), 3 Mg at 4.01 Å and 3 Ba at 4.34 Å", "Mg": "6 In at 3.07 Å and 6 Ba at 4.01 Å [icosahedron]", "In": "6 In (2 at 3.02, 2 at 3.20 and 2 at 3.55 Å), 1 Mg at 3.07 Å and 4 Ba (2 at 3.63, 1 at 3.74 and 1 at 4.00 Å)"}, "lowest_mixture_of_other_formulas": [{"formula": "BaMgIn3", "space_group": "I-4m2", "share_of_atoms": 0.556, "formation_energy_eV_per_atom": -0.5, "structure_is_from": "the Materials Project"}, {"formula": "BaIn4", "space_group": "I4/mmm", "share_of_atoms": 0.278, "formation_energy_eV_per_atom": -0.513, "structure_is_from": "the Materials Project"}, {"formula": "BaIn2", "space_group": "Imma", "share_of_atoms": 0.167, "formation_energy_eV_per_atom": -0.655, "structure_is_from": "the Materials Project"}], "energy_above_that_mixture_meV_per_atom": 59}, "notes_on_the_results": {"notes": ["The relaxed crystal is itself among the listed phases, one from Alexandria.", "No moments survive from a start with parallel spins."]}, "run_times": {"relaxation_and_ground_state": ["The learned potential PET-MAD, first guess at the structure, which DFT may not use (9 atoms): 10 s on 4 vCPUs (AMD EPYC).", "r²SCAN single point, 4 runs (9 atoms): from 9 s (144 k-points, light settings) to 18 s (486 k-points) on 4 vCPUs (AMD EPYC), summing to 58 s.", "r²SCAN relaxation (9 atoms, 180 k-points, 4 steps): 8 s on 16 vCPUs (AMD EPYC).", "r²SCAN single point with band energies (9 atoms, 180 k-points, bands at 114 k-points): 9 s on 16 vCPUs (AMD EPYC).", "Together these used 9.1 vCPU-minutes."]}}